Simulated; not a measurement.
{"formula": "CuAgZn5", "space_group": "P4/mmm", "property": "Bader charges", "method": {"name": "r²SCAN, with Bader's analysis of the density", "program": "our DFT code", "known_error": "In our tests on over 100 crystals, our DFT code's and VASP's mean charges of an element differed by 0.01 e in the median, and by about 0.3 e at most, in perchlorates, where our DFT code's match a calculation with all the electrons."}, "notes": ["Sites are numbered by element in the order of the structure's list, and are given only where an element's atoms differ by 0.05 e or more.", "A Bader charge is not an oxidation state: in a salt it's usually smaller, and in an alloy it also counts how the atoms share the space.", "Our own script averages the atoms' charges, and gives any maximum of the density on a bond between two like atoms of a non-metal or metalloid to those atoms.", "Electrons between the atoms, as in an electride, count as an atom's unless the density has a maximum there."], "values": {"mean_charges_e": {"Cu": -0.35, "Ag": -0.3, "Zn": 0.13}, "charges_of_unlike_sites_e": {"Zn1": -0.04, "Zn2": 0.17}, "mean_basin_volumes_Å3": {"Cu": 13.8, "Ag": 17.5, "Zn": 14.7}}, "structure": {"cell": {"a": 4.094, "c": 6.263}, "sites": [["Cu", "1a", 0, 0, 0], ["Ag", "1b", 0, 0, 0.5], ["Zn", "1d", 0.5, 0.5, 0.5], ["Zn", "4i", 0, 0.5, 0.213]], "relaxed_in": "r²SCAN", "starting_structure": "a calculated one from the Alexandria database"}, "ground_state": {"method": "r²SCAN", "program": "our DFT code", "energy_above_hull_meV_per_atom": 74, "magnetic_order": "none"}, "run_times": {"this_property": ["Our DFT code, r²SCAN single point with Bader charges (7 atoms, 810 k-points): 27 s on 4 vCPUs (AMD EPYC)."]}}